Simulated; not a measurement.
{"formula": "ScIn2Sn", "space_group": "P4/mmm", "property": "relaxed structure and formation energy", "method": {"name": "r²SCAN", "program": "dft", "known_error": "On alloys and other crystals with few anions or none in our tests, it missed measured formation enthalpies by 0.05 eV per atom and volumes by 1.5% on average. Its competing phases and elements may have used one too. Put on one zero, their energies agreed within 0.13 meV per atom in nine of ten, but about one magnetic run in fifty ended in another state."}, "notes": ["A learned potential took the relaxation's first steps, and DFT finished it. No distortion of lower symmetry was looked for, except any that an order of spins or orbitals brings, so the crystal may be unstable against one.", "The values with spin–orbit coupling rest on a further run, with no atom moved. All the others leave it out.", "The hull is built from a list of measured and predicted phases of these elements, in the same method. Most of those were relaxed by a learned potential and then loosely by DFT, which in a few left the potential's cell as it was.", "In our tests the cohesive energies of 22 transition metals missed by 0.4 eV per atom on average, and a compound carries its elements' errors in proportion.", "The states at the Fermi level are averaged over about 0.1 eV.", "The formation energy is relative to hcp Sc (ferromagnetic in r²SCAN, unlike the real metal; the moments lower that metal by about 40 meV per Sc atom), tetragonal In and grey Sn.", "Our list of phases has no other structure of this formula, so none was compared.", "r²SCAN puts grey tin, the reference for Sn, about 0.1 eV per atom too far below white tin, the metal (against the real difference in Mehl et al., arXiv:2010.07168). So a metal's formation energy can be about 0.1 eV too high for each Sn atom, as our fit to measured intermetallics also finds, with a wide scatter. That changes its energy above the hull only where elemental Sn is a competing phase."], "values": {"formation_energy_eV_per_atom": -0.345, "energy_above_hull_meV_per_atom": 38, "cohesive_energy_eV_per_atom": 3.37, "band_gap_eV": 0.0, "states_at_fermi_level_per_eV_per_atom": 0.45, "unenhanced_sommerfeld_coefficient_mJ_per_K2_per_mol_of_atoms": 1.06, "density_g_per_cm3": 7.02, "volume_Å3_per_atom": 23.25, "magnetic_order": "none", "formation_energy_with_spin_orbit_eV_per_atom": -0.346, "band_gap_with_spin_orbit_eV": 0.0, "states_at_fermi_level_with_spin_orbit_per_eV_per_atom": 0.45, "dimensions_of_bonding": 3, "is_polar": false, "nearest_neighbours_Å": {"In–In": 3.11, "Sc–Sn": 3.11}, "neighbours": {"Sc": "4 Sn at 3.11 Å and 8 In at 3.26 Å [cuboctahedron]", "In": "4 In at 3.11 Å, 4 Sc at 3.26 Å and 4 Sn at 3.26 Å [cuboctahedron]", "Sn": "4 Sc at 3.11 Å and 8 In at 3.26 Å [cuboctahedron]"}, "lowest_mixture_of_other_formulas": [{"formula": "ScIn3", "space_group": "Pm-3m", "share_of_atoms": 0.667, "formation_energy_eV_per_atom": -0.396, "structure_is_from": "the Materials Project"}, {"formula": "ScSn2", "space_group": "I4_1/amd", "share_of_atoms": 0.25, "formation_energy_eV_per_atom": -0.473, "structure_is_from": "the Materials Project"}, {"formula": "Sn", "share_of_atoms": 0.083}], "energy_above_that_mixture_meV_per_atom": 38}, "structure": {"cell": {"a": 4.402, "c": 4.799}, "sites": [["Sc", "1a", 0, 0, 0], ["In", "2e", 0, 0.5, 0.5], ["Sn", "1c", 0.5, 0.5, 0]], "relaxed_in": "r²SCAN", "before_relaxation": {"source": "a calculated one, made by putting other elements into a structure from the Materials Project or the Crystallography Open Database and relaxing it with the learned potential PET-OMat", "space_group": "P4/mmm", "cell": {"a": 4.542, "c": 4.647}, "sites": [["Sc", "1a", 0, 0, 0], ["In", "2e", 0, 0.5, 0.5], ["Sn", "1c", 0.5, 0.5, 0]]}}, "notes_on_the_results": {"notes": ["No lower state came from starting with parallel or opposed spins."]}, "run_times": {"relaxation_and_ground_state": ["The learned potential PET-MAD, first guess at the structure, which DFT may not use (4 atoms): 12 s on 4 vCPUs (AMD EPYC).", "r²SCAN single point, 12 runs: from 5 s (4 atoms, 392 k-points, light settings) to 14 s (8 atoms, 192 k-points, spin-polarised, light settings) on 4 vCPUs (AMD EPYC), summing to 1.8 min.", "r²SCAN relaxation (4 atoms, 392 k-points, 7 steps): 16 s on 4 vCPUs (AMD EPYC).", "r²SCAN relaxation (4 atoms, 2,178 k-points, 6 steps): 12 s on 16 vCPUs (AMD EPYC).", "r²SCAN single point with band energies (4 atoms, 490 k-points, bands at 228 k-points): 10 s on 4 vCPUs (AMD EPYC).", "r²SCAN single point with density of states (4 atoms, 1,458 k-points): 15 s on 4 vCPUs (AMD EPYC).", "r²SCAN+SOC single point with density of states (4 atoms, 1,458 k-points): 14 s on 16 vCPUs (AMD EPYC).", "Together these used 18 vCPU-minutes."]}}